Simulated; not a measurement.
{"formula": "FeAl2Se4", "space_group": "I-4", "property": "magnetic ground state among collinear orders", "method": {"name": "r²SCAN", "program": "dft", "known_error": "On insulators without a U in our tests, it told rightly whether a magnet has a net moment or is an antiferromagnet in 124 of 135, missed measured ordered moments by 0.4 μB on average, and gave an order to 9 of 22 that really have none. Its competing phases and elements may have used any of our builds. Put on one zero, their energies agreed within 0.13 meV per atom in nine of ten, but about one magnetic run in fifty ended in another state."}, "notes": ["The moments are spins alone, and a site's is that within a sphere whose radius is about 0.4 of its atom's shortest bond."], "caution": "Some of these results are doubtful; see the notes after them.", "values": {"magnetic_order": "antiferromagnetic", "kind_of_order_is_decided_in_this_method": true, "net_moment_μB_per_formula_unit": 0.0, "site_moments_μB": {"Fe": [3.37, -3.37], "Se": [0.03, -0.03]}, "list_of_orders": [{"order": "the ground state's order (spins opposed in half of the Fe–Fe pairs at 5.66 Å and half at 6.68 Å)", "energy_meV_per_magnetic_atom": -2.7}, {"order": "spins opposed in all of the Fe–Fe pairs at 5.66 Å and half at 6.68 Å", "energy_meV_per_magnetic_atom": -1.4}, {"order": "parallel spins", "energy_meV_per_magnetic_atom": 0}, {"order": "spins opposed in none of the Fe–Fe pairs at 5.66 Å and all at 6.68 Å", "energy_meV_per_magnetic_atom": 0.8}]}, "structure": {"cell": {"a": 5.661, "c": 10.698}, "sites": [["Fe", "2a", 0, 0, 0], ["Al", "2b", 0, 0, 0.5], ["Al", "2c", 0, 0.5, 0.25], ["Se", "8g", 0.2414, 0.2479, 0.63]], "relaxed_in": "r²SCAN", "starting_structure": "a calculated one from the Alexandria database"}, "ground_state": {"method": "r²SCAN", "program": "dft", "energy_above_hull_meV_per_atom": 13}, "notes_on_the_results": {"notes": ["By their coarse meshes of k-points, the list's energies can be several meV off.", "Spins are opposed in half of the Fe–Fe pairs at 5.66 Å and in half at 6.68 Å. The spins form alternating (101) layers, 5.0 Å apart.", "This is the lowest state found from five collinear starts. The list's distances and energies, per Fe, are from rougher runs with fewer k-points, on the structure relaxed from parallel spins. With the full k-points, and relaxed only where that promised a gain, this state lies 2.7 meV per Fe below parallel spins. Relaxing this order promised next to no gain, so its structure is the one to which the parallel start relaxed. The list leaves out the state without moments, which lies at +2741.", "Without a U, the gap in r²SCAN of a compound with moments on an open d shell can be several times too narrow."]}}